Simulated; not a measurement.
{"formula": "BaSrP2O7", "space_group": "Pnma", "property": "band gap", "method": {"name": "HSE06, without phonons or spin–orbit coupling, but for the values that name the coupling", "program": "dft"}, "values": {"band_gap_eV": 6.99, "gap_type": "direct", "valence_top_at": "Γ", "conduction_bottom_at": "Γ", "least_direct_gap_eV": 6.99, "band_gap_with_spin_orbit_eV": 6.99}, "structure": {"cell": {"a": 9.104, "b": 5.592, "c": 13.399}, "sites": [["Ba", "4c", 0.1571, 0.25, 0.2406], ["Sr", "4c", 0.1321, 0.25, 0.9115], ["P", "4c", 0.044, 0.25, 0.6787], ["P", "4c", 0.2884, 0.25, 0.5333], ["O", "4c", 0.1204, 0.25, 0.5699], ["O", "4c", 0.2826, 0.25, 0.4203], ["O", "4c", 0.3806, 0.25, 0.8419], ["O", "8d", 0.0932, 0.0275, 0.7353], ["O", "8d", 0.1354, 0.5254, 0.0724]], "relaxed_in": "r²SCAN", "starting_structure": "a guess, made by putting other elements into another crystal's structure, and relaxing or resizing it with learned potentials"}, "ground_state": {"method": "r²SCAN", "program": "dft", "energy_above_hull_meV_per_atom": 0, "band_gap_eV": 5.89, "magnetic_order": "none"}, "notes_on_the_results": {"notes": ["Spin–orbit coupling doesn't change the gap in r²SCAN on this structure, and so is taken not to change HSE06's."], "on_the_method": {"known_error": "In our tests on 19 crystals other than halides to which it gave over 6 eV, HSE06 missed the measured gap, mostly an edge of absorption, by 0.65 eV on average, and was usually too narrow."}}, "run_times": {"this_property": ["HSE06 single point with band energies (44 atoms, 8 k-points, bands at 4 k-points): 25 s on 32 vCPUs (AMD EPYC).", "r²SCAN+SOC single point with band energies (44 atoms, 16 k-points, with a search for the band edges over many further k-points): 42 s on 16 vCPUs (AMD EPYC).", "Together these used 25 vCPU-minutes.", "Of these, the runs added for a study of the band edges with spin–orbit coupling (methods run: r²SCAN+SOC) used 11 vCPU-minutes.", "A calculation may also rest on runs that weren't added for it."]}}